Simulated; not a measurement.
{"formula": "ZrIn3", "space_group": "I4/mmm", "property": "electric field gradients and quadrupole couplings", "method": {"name": "r²SCAN", "program": "dft", "known_error": "In our tests on 74 crystals, 83 quadrupole couplings of various elements lay typically 10% from the measured ones, and within 25% four times in five, though small ones can be far off."}, "notes": ["The gradients are for atoms at rest. Vzz is the tensor's principal value of largest size. A coupling is the size of eQVzz/h, for the isotope's tabulated quadrupole moment Q (Stone, IAEA, INDC(NDS)-0833, 2021). A site's number counts its element's sites in the structure's order.", "Spin–orbit coupling is left out, which can move the gradients at and beside In. In our tests it moved some heavy elements' by next to nothing, and Bi's in Bi₂Se₃ by over half."], "caution": "Some of these results are doubtful; see the notes after them.", "values": {"sites": {"Zr": {"Vzz_1e21_V_per_m2": -0.42, "asymmetry": 0.0, "isotope": "91Zr", "quadrupole_coupling_size_MHz": 1.79, "highest_NQR_line_MHz": 0.536}, "In1": {"Vzz_1e21_V_per_m2": 12.1, "asymmetry": 0.01, "Vzz_axis": "at right angles to c", "isotope": "115In", "quadrupole_coupling_size_MHz": 227, "highest_NQR_line_MHz": 37.8}, "In2": {"Vzz_1e21_V_per_m2": -2.73, "asymmetry": 0.0, "Vzz_axis": "along c", "isotope": "115In", "quadrupole_coupling_size_MHz": 50.9, "highest_NQR_line_MHz": 8.49}, "In3": {"Vzz_1e21_V_per_m2": 16.7, "asymmetry": 0.0, "Vzz_axis": "along c", "isotope": "115In", "quadrupole_coupling_size_MHz": 311, "highest_NQR_line_MHz": 51.9}}}, "structure": {"cell": {"a": 4.321, "c": 19.089}, "sites": [["Zr", "4e", 0, 0, 0.1191], ["In", "4c", 0, 0.5, 0], ["In", "4d", 0, 0.5, 0.25], ["In", "4e", 0, 0, 0.3764]], "relaxed_in": "r²SCAN", "starting_structure": "a calculated one from the Materials Project"}, "ground_state": {"method": "r²SCAN", "program": "dft", "energy_above_hull_meV_per_atom": 0, "magnetic_order": "none"}, "notes_on_the_results": {"notes": ["By Löwdin's projections, In1's p orbital along the axis of Vzz holds 0.60 electrons, and the two across it 0.77 each on average; In2's p orbital along the axis of Vzz holds 0.75 electrons, and the two across it 0.67 each on average; In3's p orbital along the axis of Vzz holds 0.53 electrons, and the two across it 0.75 each on average. These counts move charge from anions to cations, so they compare only between sites with like neighbours, and to about 0.03 electron. In our tests such counts followed large changes of a gradient, but not always those of about 10%.", "At Zr, a coarser mesh of k-points may change the gradient by up to a quarter, or by 0.04 × 10²¹ V/m² where it is small."]}, "run_times": {"this_property": ["r²SCAN single point with electric field gradients (8 atoms, 2,352 k-points): 10 s on 16 vCPUs (AMD EPYC).", "r²SCAN single point with electric field gradients (8 atoms, 1,125 k-points): 15 s on 4 vCPUs (AMD EPYC).", "r²SCAN single point (8 atoms, 512 k-points): 16 s on 4 vCPUs (AMD EPYC).", "Together these used 4.7 vCPU-minutes."]}}